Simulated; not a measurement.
{"formula": "La2RuIr3Ge4", "space_group": "P-4m2", "property": "relaxed structure and formation energy", "method": {"name": "r²SCAN", "program": "dft", "known_error": "On alloys and other crystals with few anions or none in our tests, it missed measured formation enthalpies by 0.05 eV per atom and volumes by 1.5% on average. Its competing phases and elements may have used any of our builds. Put on one zero, their energies agreed within 0.13 meV per atom in nine of ten, but about one magnetic run in fifty ended in another state."}, "notes": ["A learned potential took the relaxation's first steps, and DFT finished it. No distortion of lower symmetry was looked for, except any that an order of spins or orbitals brings, so the crystal may be unstable against one.", "The values with spin–orbit coupling rest on a further run, with no atom moved. All the others leave it out.", "The hull is built from a list of measured and predicted phases of these elements, in the same method. Most of those were relaxed by a learned potential and then loosely by DFT, which in a few left the potential's cell as it was.", "In our tests the cohesive energies of 22 transition metals missed by 0.4 eV per atom on average, and a compound carries its elements' errors in proportion.", "The states at the Fermi level are averaged over about 0.1 eV.", "A label such as Ir1 counts that element's sites, in the structure's order.", "The formation energy is relative to double hcp La, hcp Ru, fcc Ir and diamond Ge.", "Our list of phases has no other structure of this formula, so none was compared."], "values": {"formation_energy_eV_per_atom": -0.834, "energy_above_hull_meV_per_atom": 14, "cohesive_energy_eV_per_atom": 5.94, "band_gap_eV": 0.0, "states_at_fermi_level_per_eV_per_atom": 0.48, "unenhanced_sommerfeld_coefficient_mJ_per_K2_per_mol_of_atoms": 1.13, "density_g_per_cm3": 11.07, "volume_Å3_per_atom": 18.7, "magnetic_order": "none", "formation_energy_with_spin_orbit_eV_per_atom": -0.828, "band_gap_with_spin_orbit_eV": 0.0, "states_at_fermi_level_with_spin_orbit_per_eV_per_atom": 0.44, "dimensions_of_bonding": 3, "is_polar": false, "nearest_neighbours_Å": {"Ir–Ge": 2.49, "Ru–Ge": 2.49, "La–Ge": 3.29}, "neighbours": {"La": "8 Ge (4 at 3.29 and 4 at 3.32 Å), 6 Ir (4 at 3.30 and 2 at 3.31 Å) and 2 Ru at 3.31 Å [1 more Ge at 3.73 Å]", "Ru": "4 Ge at 2.49 Å, 4 Ir at 3.07 Å and 4 La at 3.31 Å", "Ir1": "4 Ge at 2.49 Å, 4 Ru at 3.07 Å and 4 La at 3.31 Å", "Ir2": "5 Ge (1 at 2.49 and 4 at 2.50 Å) and 4 La at 3.30 Å", "Ge1 and Ge2": "4 Ir at 2.50 Å, 4 Ge at 3.07 Å and 4 La at 3.29 Å", "Ge3": "3 Ir at 2.49 Å, 2 Ru at 2.49 Å and 4 La at 3.32 Å [1 more La at 3.73 Å]"}, "shortest_distances_of_other_pairs_Å": {"Ir–Ir": 3.96}, "lowest_mixture_of_other_formulas": [{"formula": "LaIr2Ge2", "space_group": "P4/nmm", "share_of_atoms": 0.5, "formation_energy_eV_per_atom": -0.869, "structure_is_from": "the Materials Project"}, {"formula": "LaRuIrGe2", "space_group": "I-4m2", "share_of_atoms": 0.5, "formation_energy_eV_per_atom": -0.828, "structure_is_from": "the Materials Project"}], "energy_above_that_mixture_meV_per_atom": 14}, "structure": {"cell": {"a": 4.336, "c": 9.945}, "sites": [["La", "2g", 0, 0.5, 0.2511], ["Ru", "1a", 0, 0, 0], ["Ir", "1b", 0.5, 0.5, 0], ["Ir", "2g", 0, 0.5, 0.6257], ["Ge", "1c", 0.5, 0.5, 0.5], ["Ge", "1d", 0, 0, 0.5], ["Ge", "2g", 0, 0.5, 0.8761]], "relaxed_in": "r²SCAN", "before_relaxation": {"source": "a calculated one from the Alexandria database", "space_group": "P-4m2", "cell": {"a": 4.356, "c": 10.037}, "sites": [["La", "2g", 0, 0.5, 0.2517], ["Ru", "1a", 0, 0, 0], ["Ir", "1b", 0.5, 0.5, 0], ["Ir", "2g", 0, 0.5, 0.6262], ["Ge", "1c", 0.5, 0.5, 0.5], ["Ge", "1d", 0, 0, 0.5], ["Ge", "2g", 0, 0.5, 0.8754]]}}, "notes_on_the_results": {"notes": ["No lower state came from starting with parallel spins."]}, "run_times": {"relaxation_and_ground_state": ["The learned potential PET-MAD, first guess at the structure, which DFT may not use (10 atoms): 14 s on 4 vCPUs (Intel Xeon).", "r²SCAN single point, 5 runs (10 atoms): from 14 s (192 k-points, light settings) to 26 s (486 k-points) on 4 vCPUs (AMD EPYC), summing to 1.7 min.", "r²SCAN relaxation (10 atoms, 196 k-points, 6 steps): 32 s on 4 vCPUs (AMD EPYC).", "r²SCAN single point with band energies (10 atoms, 256 k-points, bands at 126 k-points): 15 s on 16 vCPUs (AMD EPYC).", "r²SCAN single point with density of states (10 atoms, 147 k-points, 1,176-point k-mesh for the density of states): 30 s on 4 vCPUs (AMD EPYC).", "r²SCAN+SOC single point with density of states (10 atoms, 147 k-points, 1,176-point k-mesh for the density of states): 40 s on 16 vCPUs (AMD EPYC).", "Together these used 27 vCPU-minutes."]}}